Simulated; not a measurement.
{"material": "amorphous Si₈₀Ti₂₀ oxide", "family": "silicate glasses and oxynitrides", "design": {"base": "Si", "second": "Ti", "second_percent": 20, "third": null, "third_percent": 0, "fourth": null, "fourth_percent": 0, "nitrogen": 0}, "nominal_atomic_percent": {"O": 66.67, "Si": 26.67, "Ti": 6.67}, "method": "One cell of this glass, which learned potentials quenched from the melt and DFT then relaxed. One cell's values scatter about the glass's. Springs kept the hot anions from pairing. So fast a quench leaves more disorder than a real glass has, and the composition may really crystallise or unmix. VASP then calculated the cells in r²SCAN+rVV10 at one k-point, without spin. A cell counts as relaxed if no force is over 0.15 eV/Å. A learned potential proposes how the ions follow a strain or a field, and directions in which it slides are pinned. That can leave one cell's modulus a fifth too high. The moduli are Voigt's averages, an upper bound. Neighbours are counted within 1.32 times the cation's usual distance to its three nearest anions, and their means are over the cations. The mean bond length averages each kind of bond's median. The formation energy is from the elements' crystals and molecules, whose runs had their own cutoff and k-meshes, with no correction. The electrons' responses are plain r²SCAN's. The spectrum is of independent electrons on a finer mesh, with the empty bands raised by HSE06's shift. Tauc's line is fitted where α is 30,000 to 200,000 per cm, and no gap is given where it ends well below the cells' lowest transitions. The index is at 633 nm, from ε∞ in a finite field, with that spectrum's dispersion.", "check_against_measurements": {"summary": "Against measurements on dense films and bulk glasses of oxides and oxynitrides, this method's mean error, and its root-mean-square error in a change, were: density 1% low and 5% (45 cases); Young's modulus 18% low and 21% (29 cases); index 1% high and 3% (34 cases); dielectric constant κ 3% low and 37% (76 cases); Tauc gap 13% low and 23% (31 cases, and 1 with no value). Over amorphous materials of all sorts, they were 1% high and 2% for 50 bond lengths, and 1% high and 13% for 53 coordination numbers. No formation energy or thermal conductivity was compared.", "properties": {"density": {"bar": "met", "least_change_taken_as_resolved": "12%"}, "Young's modulus": {"bar": "missed, with an error in a change of 21% (23% among films), against a bar of 11% and 64% for predicting no change", "least_change_taken_as_resolved": "26%"}, "refractive index": {"bar": "missed, with an error in a change of 4.1% among films, against a bar of 3.5% and 19% for predicting no change", "least_change_taken_as_resolved": "7%"}, "dielectric constant κ": {"bar": "missed, with an error in a change of 37% (45% among films), against a bar of 15% and 90% for predicting no change", "least_change_taken_as_resolved": "45%"}, "Tauc gap": {"bar": "missed, with an error in a change of 23%, against a bar of 9% and 39% for predicting no change", "least_change_taken_as_resolved": "26%"}, "mean bond length": {"bar": "missed, with an error in a change of 2.7% among films, against a bar of 2% and 22% for predicting no change", "least_change_taken_as_resolved": "4%"}, "mean coordination number": {"bar": "missed, with an error in a change of 13% (15% among films), against a bar of 10% and 69% for predicting no change", "least_change_taken_as_resolved": "17%"}}}, "atoms_in_the_cell": {"O": 66, "Si": 27, "Ti": 6}, "density_g_per_cm3": 2.324, "youngs_modulus_gpa": 57.284, "mean_coordination": 4.061, "mean_bond_length_angstrom": 1.659, "formation_energy_ev_per_atom": -3.023, "static_dielectric_constant": 4.675, "refractive_index": 1.551, "tauc_gap_ev": 4.594, "bulk_modulus_gpa": 30.912, "shear_modulus_gpa": 24.046, "electronic_dielectric_constant": 2.361, "hse06_gap_between_levels_at_gamma_ev": 5.018, "failures": [], "structure_from_the_learned_potential": {"cubic_cell_side_angstrom": 11.45, "positions_angstrom": {"O": [[8.407, 9.983, 8.734], [8.299, 5.433, 3.31], [7.624, 8.054, 7.104], [8.232, 1.944, 0.418], [4.263, 8.294, 4.23], [10.679, 6.251, 2.654], [5.334, 2.132, 8.5], [1.433, 9.201, 11.174], [3.255, 2.029, 10.303], [8.507, 2.303, 2.97], [2.344, 8.458, 6.755], [11.24, 2.496, 10.488], [7.139, 5.963, 5.591], [10.709, 2.524, 4.208], [0.815, 1.423, 5.873], [6.661, 0.894, 10.237], [2.84, 4.248, 0.621], [5.692, 6.351, 7.819], [11.307, 7.598, 7.131], [4.774, 10.987, 3.456], [0.632, 7.157, 4.629], [7.661, 3.218, 9.148], [5.632, 3.172, 10.985], [8.389, 10.691, 11.303], [8.577, 1.204, 5.366], [5.341, 9.482, 10.892], [3.463, 8.407, 1.358], [10.623, 8.901, 3.556], [1.557, 1.523, 0.768], [2.553, 10.933, 2.06], [3.789, 5.387, 10.024], [6.52, 0.246, 1.438], [10.339, 9.154, 10.394], [9.593, 4.097, 1.401], [7.155, 10.672, 6.487], [2.065, 9.314, 4.098], [2.898, 5.953, 5.059], [5.835, 9.463, 8.31], [2.793, 5.723, 7.604], [1.705, 1.669, 3.386], [0.117, 11.403, 10.667], [9.329, 10.138, 5.332], [1.983, 6.674, 11.395], [3.805, 8.121, 9.279], [10.535, 1.529, 1.319], [1.169, 4.667, 9.973], [0.772, 9.649, 8.643], [11.219, 11.413, 3.948], [10.085, 4.38, 9.179], [3.816, 10.818, 9.244], [7.914, 5.445, 10.399], [2.473, 3.484, 6.196], [0.578, 2.964, 8.026], [1.061, 7.908, 2.032], [7.374, 10.922, 3.805], [2.618, 1.317, 7.62], [6.099, 9.234, 2.13], [8.208, 5.545, 7.859], [6.17, 6.839, 0.388], [9.739, 6.2, 5.425], [7.963, 8.141, 10.514], [0.283, 9.88, 6.014], [0.6, 5.2, 6.277], [3.861, 1.831, 1.764], [8.753, 6.633, 1.047], [8.644, 3.77, 5.259]], "Si": [[8.456, 5.336, 4.911], [9.248, 2.5, 1.542], [2.435, 1.075, 2.055], [1.957, 8.063, 0.721], [0.33, 9.868, 10.195], [6.194, 10.779, 2.735], [4.669, 9.484, 9.398], [1.589, 2.335, 6.931], [2.234, 5.075, 6.222], [8.489, 4.612, 9.144], [7.139, 6.51, 7.116], [0.422, 1.394, 4.318], [11.442, 7.577, 3.165], [8.075, 11.12, 5.238], [9.107, 2.439, 4.474], [11.224, 6.523, 5.922], [10.807, 10.054, 4.705], [7.285, 9.545, 7.642], [2.399, 5.219, 10.862], [0.842, 8.926, 7.189], [7.454, 0.539, 0.152], [8.774, 9.517, 10.243], [0.134, 1.33, 0.079], [9.338, 5.559, 2.084], [6.367, 2.43, 9.719], [0.06, 3.638, 9.396], [7.703, 6.749, 11.291]], "Ti": [[5.292, 8.363, 0.809], [3.843, 1.142, 8.869], [3.487, 9.679, 3.093], [2.773, 7.845, 5.046], [4.066, 6.443, 8.602], [3.971, 2.858, 0.275]]}}, "structure_relaxed_by_dft": {"cubic_cell_side_angstrom": 11.452, "positions_angstrom": {"O": [[8.391, 9.99, 8.731], [8.304, 5.438, 3.307], [7.609, 8.051, 7.11], [8.227, 1.942, 0.414], [4.32, 8.316, 4.281], [10.691, 6.235, 2.662], [5.317, 2.146, 8.502], [1.433, 9.206, 11.167], [3.25, 2.037, 10.312], [8.504, 2.302, 2.969], [2.357, 8.462, 6.754], [11.27, 2.505, 10.498], [7.126, 5.957, 5.587], [10.713, 2.523, 4.19], [0.809, 1.429, 5.871], [6.637, 0.895, 10.244], [2.808, 4.238, 0.621], [5.687, 6.346, 7.828], [11.313, 7.605, 7.133], [4.789, 11.037, 3.514], [0.629, 7.169, 4.634], [7.658, 3.215, 9.159], [5.633, 3.189, 10.991], [8.382, 10.693, 11.3], [8.591, 1.199, 5.364], [5.357, 9.486, 10.905], [3.455, 8.404, 1.365], [10.621, 8.899, 3.553], [1.561, 1.482, 0.775], [2.61, 10.917, 2.061], [3.789, 5.364, 10.02], [6.515, 0.244, 1.441], [10.339, 9.16, 10.378], [9.597, 4.095, 1.397], [7.147, 10.666, 6.476], [2.102, 9.27, 4.049], [2.893, 5.955, 5.041], [5.814, 9.472, 8.308], [2.784, 5.739, 7.593], [1.718, 1.651, 3.386], [0.11, 11.409, 10.653], [9.34, 10.135, 5.348], [1.994, 6.68, 11.39], [3.807, 8.109, 9.316], [10.534, 1.523, 1.316], [1.159, 4.69, 9.961], [0.777, 9.661, 8.632], [11.218, 11.414, 3.941], [10.08, 4.371, 9.178], [3.798, 10.817, 9.28], [7.915, 5.454, 10.398], [2.474, 3.486, 6.193], [0.584, 2.971, 8.026], [1.035, 7.906, 2.011], [7.403, 10.911, 3.795], [2.616, 1.314, 7.628], [6.0, 9.26, 2.165], [8.203, 5.539, 7.857], [6.176, 6.846, 0.401], [9.729, 6.214, 5.433], [7.962, 8.147, 10.518], [0.309, 9.875, 5.99], [0.594, 5.203, 6.27], [3.874, 1.828, 1.76], [8.765, 6.639, 1.047], [8.658, 3.774, 5.259]], "Si": [[8.454, 5.339, 4.91], [9.246, 2.498, 1.538], [2.457, 1.059, 2.056], [1.952, 8.069, 0.719], [0.331, 9.875, 10.185], [6.191, 10.81, 2.758], [4.663, 9.484, 9.413], [1.591, 2.335, 6.932], [2.23, 5.08, 6.213], [8.485, 4.611, 9.146], [7.132, 6.504, 7.115], [0.425, 1.392, 4.312], [11.443, 7.571, 3.166], [8.084, 11.116, 5.241], [9.11, 2.44, 4.472], [11.221, 6.53, 5.921], [10.809, 10.053, 4.7], [7.269, 9.545, 7.64], [2.392, 5.218, 10.859], [0.851, 8.93, 7.182], [7.447, 0.538, 0.15], [8.772, 9.522, 10.237], [0.137, 1.324, 0.079], [9.347, 5.556, 2.081], [6.353, 2.436, 9.725], [0.059, 3.643, 9.396], [7.71, 6.755, 11.295]], "Ti": [[5.276, 8.359, 0.811], [3.839, 1.141, 8.883], [3.564, 9.677, 3.096], [2.807, 7.845, 5.051], [4.06, 6.439, 8.608], [3.973, 2.871, 0.28]]}}, "run_times": ["melt and quench on the learned potential PET-MAD-S 1.6 (with VASP's single points, to correct its pressure), 6 runs (99 to 102 atoms): 5,680 to 7,002 s each on 4 vCPUs (AMD EPYC, Intel Xeon).", "r²SCAN+rVV10 relaxation in VASP, 6 runs (99 to 102 atoms): 260 to 1,578 s each on 16 vCPUs (AMD EPYC, Intel Xeon).", "r²SCAN response to a field in VASP, 4 runs (99 to 102 atoms): 835 to 1,835 s each on 16 vCPUs (AMD EPYC, Intel Xeon).", "r²SCAN+rVV10 force constants in VASP, 4 runs (99 to 102 atoms): 599 to 1,009 s each on 16 vCPUs (AMD EPYC).", "r²SCAN+rVV10 elastic constants in VASP, 6 runs (99 to 102 atoms): 783 to 1,537 s each on 16 vCPUs (AMD EPYC, Intel Xeon).", "HSE06 levels in VASP, 4 runs (99 to 102 atoms): 143 to 212 s each on 16 vCPUs (AMD EPYC).", "r²SCAN optical spectrum in VASP, 4 runs (99 to 102 atoms): 627 to 891 s each on 16 vCPUs (AMD EPYC).", "r²SCAN response to a field in VASP (again, by damped steps, as the Born charges had missed their sum rule), 2 runs (99 to 102 atoms): 1,043 to 1,167 s each on 16 vCPUs (Intel Xeon)."]}